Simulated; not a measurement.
{"film": "Cu", "face": "Cu(111)", "precursor": "[Cu(iPr-amd)]2", "co_reactants": ["CH3CH2OH"], "abbreviations": {"HiPr-amd": "N,N'-diisopropylacetamidine, C8H18N2", "iPr-amd": "N,N'-diisopropylacetamidinate, C8H17N2"}, "about": "A calculated cycle of thermal atomic layer deposition (ALD), in growth on one face of the film itself, so it says nothing of nucleation on another material. Its values are calculated, and use a measurement only where they say so. The precursor and the process may never have been tried, and volatility wasn't calculated. * marks an adsorbed species, (g) a gas and (s) a solid. Formulas show which atoms are joined, and no multiple bonds.", "caveat": "In rev-vdW-DF2's tests of this slab with Cl, CO and an adatom, a finer k-mesh than the energies' moved an energy of adsorption by up to 0.02 eV (1.4%), a wider cell (where the site was the same) by 0.03 eV (2.2%), and more held layers by 0.04 eV (3.0%), where the percentages are of those energies' mean size.", "series": ["Thermal ALD on Cu(111) with CH3CH2OH, in which the metal's precursor changes", "Thermal ALD on Cu(111) from [Cu(iPr-amd)]2, in which the co-reactant changes", "Thermal ALD from [Cu(iPr-amd)]2 and CH3CH2OH, in which the film or its face changes"], "conditions": "[Cu(iPr-amd)]2 at 10 Pa for 2 s, then CH3CH2OH at 100 Pa for 10 s, each followed by 5 s in vacuum. Single Cu(iPr-amd) units are in equilibrium with larger molecules, which are taken to land as such units with no barrier.", "method": {"slab": "The slab was cut from the crystal at rev-vdW-DF2's lattice (a = 3.608 Å), and is 6.2 Å thick, with its lowest 50% of atoms held.", "dft": "Plane-wave PAW DFT in our DFT code. Each adsorbed fragment and each step was calculated alone on a slab about 11 to 14 Å wide. Learned potentials proposed poses and paths, and rev-vdW-DF2 gave the structures and the adsorbates' harmonic vibrations. r²SCAN+rVV10, optB88-vdW and RPBE are single points on those. optB88-vdW is close kin to rev-vdW-DF2, so their agreement shows little. RPBE has no dispersion, and can leave a molecule unbound on those structures, which acts as a false barrier to its landing, so its kinetics means little for bulky precursors.", "network": "The steps were listed by rule: the loss of each ligand, the scissions of small fragments, chosen transfers of H and of ligands, and the ways to volatile products. A step outside that list may be faster. A metal complex or silane that any of our cycles doses is taken only in the pose in which it lands, even where a step makes it on the face. Some have a form that is lower by 0.2 to about 2 eV, so such a step can be far too slow. A larger ligand breaks down only by the one or two routes that a rough search with the learned potential PET-MAD found easiest, and takes H in one order. That choice matters: for one Ru precursor, adding other cycles' carbon fragments cut the growth 7 to 600 times, and the precursor's own deposition thousands of times.", "rates": "Harmonic transition-state theory, on the adsorbates' own modes less a saddle's lowest, with those under 50 cm⁻¹ raised to that, and ideal gases with their full entropy. There's no tunnelling, and equivalent paths count once. Diffusion and a molecule's landing in its adsorbed state are assumed to have no barrier. An atom joins or leaves a solid, with no barrier, as a bare adatom. On a flat face a lone one usually lies well above the solid, so the last ligand may leave more easily at a real step or island. A metal atom can also do so with one of the face's O, as at a kink, and in a further run with one halogen. Either can give etching, which may or may not be real. Where DFT's layers of a compound film's own elements, or of Al or Zn, gather into islands, atoms also pass straight between those and the solids, which can speed etching as well as growth, though a step's values are a lone adatom's. Other atoms first have to leave theirs.", "simulation": "Our own mean-field rate equations, with 15 sites a nm² and nothing fitted to measurements, ran from the clean face for up to 100 cycles. Residues can go on building up for thousands, so even a growth that isn't marked as still changing may later fall, or stop. By-products never return, one with a metal, Si or B but no C or H leaves no faster than its vapour pressure in that functional allows (where it isn't also a reactant, and the calculated solids and 100 Pa of O2 can make it up; RPBE's is often many powers of ten above the others', and can give false etching), and the face keeps its structure. In a cycle, residues stay on top and block the face, and a solid that their chemical potentials favour is only noted. The precursor was also run by itself, on the steps that all its cycles on this face share, and once more with its metal's carbides, nitrides, oxides and phosphides free to grow and one atomic layer of the film within reach. Any carbon of its own can also become graphite, with no barrier, in a third such run, and in no other. In those three its own O, and its N except on a nitride, are crowded as its other fragments are. No other solid has a surface of its own, so the model can miss the growth of an oxide that ends a real window. The cycles ended sooner only where they repeated exactly, or were very slow to integrate. Any others are marked as still changing if their deposit varied by over 5% plus 0.005 atoms a nm² in the last 30, unless they swing. A swing's mean can depend on the time steps. Bare foreign adatoms that are under 1e-20 a site name no solid, unless the face also holds islands of them, or bare carbon chains.", "crowding": "A fragment's binding weakens as in DFT's layers of it, or of one with the same two or more atoms other than H, and steeply beyond the densest, which a small cell can make too sharp for a large ligand. Any other, and NH3, is raised by the layer's spreading pressure times its van der Waals footprint, and if it's volatile by at most its binding. Any attraction in DFT's layers is left out, unless single atoms gather into islands. A gas with a calculated vapour pressure counts as volatile above 1e-4 Pa, a sharp switch that can itself start or stop the growth. Only this cycle's own layers lend their curves, so another cycle on this face may crowd the same fragment differently. A molecule that may lie on top of the layer takes almost no room, so one that evaporates slowly can pile up past a layer. A metal complex's saddle is raised as its reactants are, and any other by the mean of its two sides. There are no hydrogen bonds between unlike species, so NH3 and H2O are hindered too much. In 5678 of our rev-vdW-DF2 calculations of a fragment or a saddle in a layer of another, made after this rule was chosen, the mean rise was 0.52 eV, and 0.80 eV by this rule, whose mean error was 0.50 eV (77% of the rises' mean size). 40% of those layers were of O, CO, Cl or F, and 75% on pure metals. A full layer can jam, since a step's products need their whole size in it, which can give a false lack of growth. Growth can be very sensitive to those sizes: making one residue 7% smaller cut one cycle's a hundredfold, and giving fragments that differ only in H their own sizes, in place of one, moved some onsets by over 200 K, in several functionals alike. The model also assumes that H crowds only H, that bare metal atoms crowd only each other, that a co-reactant's own O, N, halogen, Si, B, Al or Zn species crowd only each other (but for O beside a halide or oxide precursor), and that all the rest crowd each other. In DFT's layers those groups do crowd each other. The assumption stands in for a real layer's defects and for reactions on top of it, so the groups' amounts can add up to more than a real face holds. One further run has a single group. Where a layer was calculated in two cells, and its lone fragment binds more strongly in the wider one than in the narrower, that gain is left out, as is any smaller repulsion."}, "checks_against_measurements": ["This model missed our pass mark against published processes (70% of each outcome right, and temperatures within 50 K, better than guessing their median and 75% in order). So did an earlier version, whose cases guided its changes. It ran at its own doses, on flat faces, and is fitted to no case, but wasn't built blind to any. Growth counted, self-limited or not, at any temperature that the paper tried, unless one foreign solid stayed favoured. The figures are rev-vdW-DF2's. Its new cases are too few for a pass. Of 6 processes that grew the metal, it grew it in 3, but all of those are just old cases with one more dose. In 6 that grew an oxide or a nitride, it grew no metal, but nothing else either. For 7 precursors, its temperatures of decomposition were a mean 219 K from the published ones (42% of the absolute temperature; +162 K with its sign), or 120 K (23%; +40 K) if their carbon can become graphite, against 85 K for guessing their median. Many of the published ones are only upper bounds, and one is disputed. On the old cases, which are no test of the changes, it grew the metal in 19 of the 24 that did (RPBE in 4, and rev-vdW-DF2 in 2 if every adsorbate crowds every other), and wrongly in 3 of the 11 that didn't. It was off by 78 K (16%; +58 K) in 18 lowest reported temperatures of growth, against 47 K for guessing, and by 267 K (50%; +255 K) in 8 of decomposition, or 126 K (24%; +37 K) with graphite, against 86 K. Temperatures outside 50 to 650 °C count as those ends, and without graphite 9 of the 15 precursors didn't decompose below 650 °C. Most of the processes that grew the metal burn the ligands of Ru, Rh or Ir, and none confirms the model's growth from a chloride, or of a silicide or an aluminide.", "The model also missed our pass mark on published processes for Co, Cu, Ni, Pt, W and four nitrides, with no silicide or aluminide among them. They were listed beforehand, but the model was then changed after runs on closely related cycles, and a few weren't calculated. In rev-vdW-DF2 it grew the metal in 13 of 15 that did (7 if every adsorbate crowds every other, and 4 in RPBE), though two of those were only a Cu precursor's own decomposition. The count stayed at 13 until more of nitrogen's steps were added, which made it 14, but that came after these results had been seen, so the gain is no test. It grew the metal in just 2 of 12 more that had been set aside as poorer tests. It grew a conducting nitride in 2 of 10 that did, and only from 450 °C. Of 28 that gave an oxide, another nitride or nothing, it wrongly grew the conductor in 11 (4 with that crowding), and nothing in 14. With O₂ or O₃ as the only co-reactant, all 12 processes of Co, Cu, Ni and W really gave oxides, but it gave the metal in 7. It was off by a mean 122 K (23% of the absolute temperature; +89 K with its sign) in 11 lowest reported temperatures of growth, most of all on the nitrides, against 79 K for guessing their median. In 11 temperatures of decomposition, many only bounds and none on Cu or Ni, it was off by 264 K (51%; +264 K), or 135 K (26%; +84 K) with graphite, against 66 K. Those figures count as 650 °C the 2 that didn't grow below that, and the 7 that didn't decompose (1 with graphite).", "Against the tabulated enthalpies of 26 whole reactions of 12 precursors (halides, carbonyls and RuO₄), for each molecule of precursor, the mean absolute error was 1.57 eV (47% of the mean size) in rev-vdW-DF2, 1.59 (47%) in r²SCAN+rVV10, 1.94 (57%) in optB88-vdW and 1.76 (52%) in RPBE. Every one was too far uphill in every method, so the methods' spread doesn't show this error. VASP repeated three of them in all but RPBE, and was a further 0.05 to 0.36 eV uphill (2% to 13% of the error). In rev-vdW-DF2, 93 differences between them of over 0.3 eV (5.1 on average) were 15% off, and 95% had the right sign. So rev-vdW-DF2 missed our pass mark (0.5 eV and 15%). For 3 that burn two precursors' ligands, the mean absolute error was 5.53 eV (8.9% of the mean size) in rev-vdW-DF2, 4.46 (7.1%) in r²SCAN+rVV10, 5.67 (9.1%) in optB88-vdW and 4.88 (7.8%) in RPBE. So rev-vdW-DF2 missed our pass mark (the same).", "Against 15 barriers of small molecules on Ru, Rh, Ir and NiAl, derived from measurements (three are those of functionals that match molecular beams, one of them RPBE), the mean absolute error was 0.41 eV (46% of the mean size) in rev-vdW-DF2, 0.50 (55%) in r²SCAN+rVV10, 0.35 (39%) in optB88-vdW and 0.16 (18%) in RPBE. On average rev-vdW-DF2 put the 7 from the gas 0.56 eV (77%) too low, the 5 splittings on the surface 0.29 eV (31%) too low and the 3 recombinations 0.28 eV (22%) too high. In rev-vdW-DF2, 29 differences between them of over 0.2 eV (0.87 on average) were 58% off, and 86% had the right sign. So rev-vdW-DF2 missed our pass mark (0.2 eV and 25%, with differences under 50% off and 85% right in sign). RPBE met it. Trends between faces are barely tested. No measured case had a halogen, a precursor or a large ligand, or was on Mo or a silicide.", "Against 9 binding energies of H, O and small molecules on Ru, Rh and Ir, derived from measurements, the mean absolute error was 0.33 eV (29% of the mean size) in rev-vdW-DF2, 0.49 (43%) in r²SCAN+rVV10, 0.33 (29%) in optB88-vdW and 0.29 (25%) in RPBE. In rev-vdW-DF2, all of them were too strong. RPBE's error is mostly that of NH₃ and two alkanes, which it binds too weakly or not at all. In rev-vdW-DF2, 7 differences between them of over 0.2 eV (0.61 on average) were 25% off, and 100% had the right sign. So rev-vdW-DF2 missed our pass mark (0.2 eV and 25%, with differences under 50% off and 85% right in sign). Trends between faces are barely tested. No measured case had a halogen, a precursor or a large ligand, or was on Mo or a compound."], "this_network": {"fragments": 96, "steps": {"with a saddle": 149, "with an estimated top": 1}, "layers": 17}, "how_steps_are_given": "Each functional's list is the reaction energy and the barrier (electronic, in eV), and log10 of the rate constant per second at 200, 300 and 400 °C. All are for the bare face, and count from reactants that lie apart, so crowding changes them. A rate is the constant times each reactant's coverage, and a landing's is for one site at its dose's pressure. The bonds and the prefactor are rev-vdW-DF2's, and the prefactor goes with the electronic barrier at 300 °C. The lists of fastest steps rank only scissions, chosen transfers and desorption, and not additions or most other reverse steps, which may be faster.", "cycle": {"simulation": "rev-vdW-DF2's at 50 °C", "outcome": "unlimited growth", "its last cycle's balance for each Cu atom, to two figures, without traces but with side reactions, which an endless supply of gas can make huge": "0.5 [Cu(iPr-amd)]2(g) + 0.1 CH3CH2OH(g) → Cu(s) + 0.6 HiPr-amd(g) + 0.4 CH3CH(CH3)NC(CH3)NC(CH3)CH3(g) + 0.1 CH3CHO(g)", "route": "One closed route along that cycle's net flows, for one unit of Cu. Others run beside it, so its net reaction needn't be the balance. On balance this route takes up no CH3CH2OH.", "net": {"reaction": "1/2 [Cu(iPr-amd)]2(g) → Cu(s) + 1/2 HiPr-amd(g) + 1/2 CH3CH(CH3)NC(CH3)NC(CH3)CH3(g)", "electronic energy, and free energy at 200, 300 and 400 °C with each gas at 1 bar, in eV": {"rev-vdW-DF2": [-0.09, -0.66, -0.77, -0.88], "r²SCAN+rVV10": [-0.15, -0.72, -0.83, -0.95], "optB88-vdW": [-0.02, -0.59, -0.7, -0.81], "RPBE": [-0.32, -0.89, -1.0, -1.11]}, "agreement": "The functionals agree on the sign at 300 °C, where they differ by up to 0.30 eV, or 36% of its mean size.", "by_other_methods": {"about": "Enthalpy at 298 K, partly from measurement. The gases and the solid's free atoms are in each method, in Gaussians, with rev-vdW-DF2's vibrations. The atoms condense by their elements' measured enthalpies of sublimation (CRC Handbook, 2000), and a compound forms from its elements in rev-vdW-DF2. It has no spin–orbit coupling, whose lowering of a heavy atom would put deposition further downhill. No rate or simulation uses it. Against the tabulated enthalpies of 12 reductions of gaseous halides and oxides by H₂, the mean absolute error was 0.46 eV (20% of the mean size) in ωB97M-V, 0.55 (23%) in ωB97M(2) and 0.35 (15%) in CCSD(T). So ωB97M-V missed our pass mark (0.5 eV and 15%). On the 26 reactions by which the slabs' methods were checked, the mean absolute error was 0.72 eV (21% of the mean size) in ωB97M-V, 0.85 (25%) in ωB97M(2) and 0.32 (9.4%) in CCSD(T). On the 3 that burn ligands, the mean absolute error was 1.68 eV (2.7% of the mean size) in ωB97M-V, 1.68 (2.7%) in ωB97M(2) and 0.32 (2.1%) in CCSD(T) (on the 1 that gave a value). No scored case had Rh or Ir.", "enthalpy_at_25_°C_eV": {"ωB97M-V": -0.06, "ωB97M(2)": 0.32}}}, "doses": [{"dose": "[Cu(iPr-amd)]2", "sum": "1/2 [Cu(iPr-amd)]2(g) → Cu(s) + 1/2 HiPr-amd(g) + 1/2 CH3CH(CH3)NC(CH3)NC(CH3)CH3(g)", "steps": [{"step": "[Cu(iPr-amd)]2(g) → 2 Cu(iPr-amd)*", "times": "1/2", "rev-vdW-DF2": [-1.48, 0.0, 3.6, 3.6, 3.5], "r²SCAN+rVV10": [-2.2, 0.0, 3.6, 3.6, 3.5], "optB88-vdW": [-1.76, 0.0, 3.6, 3.6, 3.5], "RPBE": [1.19, 1.19, -14.8, -12.5, -10.8]}, {"step": "Cu(iPr-amd)* → Cu* + iPr-amd*", "rev-vdW-DF2": [0.18, 0.39, 8.2, 8.9, 9.4], "r²SCAN+rVV10": [0.2, 0.37, 8.4, 9.0, 9.5], "optB88-vdW": [0.2, 0.4, 8.0, 8.8, 9.3], "RPBE": [0.36, 0.73, 4.5, 5.8, 6.8], "bonds_at_the_saddle": "Cu–N 3.59 Å", "log10_prefactor": 12.3}, {"step": "iPr-amd* → CH3CH(CH3)NC(CH3)NC(CH3)CH3* + H*", "times": "1/2", "rev-vdW-DF2": [0.65, 1.07, 3.3, 5.0, 6.3], "r²SCAN+rVV10": [0.49, 1.08, 3.2, 5.0, 6.2], "optB88-vdW": [0.74, 1.12, 2.8, 4.6, 5.9], "RPBE": [0.98, 1.2, 2.0, 3.9, 5.3], "bonds_at_the_saddle": "C–H 1.86 Å", "log10_prefactor": 14.5}, {"step": "iPr-amd* + H* → HiPr-amd*", "times": "1/2", "rev-vdW-DF2": [-0.19, 0.75, 5.6, 7.0, 8.0], "r²SCAN+rVV10": [0.04, 0.89, 4.2, 5.8, 7.0], "optB88-vdW": [-0.23, 0.8, 5.2, 6.6, 7.7], "RPBE": [-0.55, 0.78, 5.4, 6.8, 7.8], "bonds_at_the_saddle": "N–H 1.54 Å", "log10_prefactor": 13.6}, {"step": "HiPr-amd* → HiPr-amd(g)", "times": "1/2", "rev-vdW-DF2": [1.07, 1.07, 7.7, 9.5, 10.8], "r²SCAN+rVV10": [1.36, 1.36, 4.6, 6.9, 8.6], "optB88-vdW": [1.24, 1.24, 5.8, 8.0, 9.5], "RPBE": [-0.47, 0.0, 13.0, 13.1, 13.1], "log10_prefactor": 18.9}, {"step": "CH3CH(CH3)NC(CH3)NC(CH3)CH3* → CH3CH(CH3)NC(CH3)NC(CH3)CH3(g)", "times": "1/2", "rev-vdW-DF2": [1.03, 1.03, 9.4, 11.2, 12.4], "r²SCAN+rVV10": [1.54, 1.54, 3.9, 6.7, 8.6], "optB88-vdW": [1.11, 1.11, 8.5, 10.5, 11.8], "RPBE": [-1.11, 0.0, 13.0, 13.1, 13.1], "log10_prefactor": 20.2}, {"step": "Cu* → Cu(s)", "reaction_energy_eV": {"rev-vdW-DF2": -0.81, "r²SCAN+rVV10": -0.97, "optB88-vdW": -0.76, "RPBE": -0.7}}]}]}, "competing_reactions": {"fastest_steps_of_each_reactant_and_ligand": {"Cu(iPr-amd)*": [{"step": "Cu(iPr-amd)* → Cu* + iPr-amd*", "values": "as above"}, {"step": "Cu(iPr-amd)* → Cu(CH3CH(CH3)NC(CH3)NC(CH3)CH3)* + H*", "rev-vdW-DF2": [-0.06, 0.79, 6.9, 8.1, 8.9], "r²SCAN+rVV10": [-0.04, 0.82, 6.5, 7.8, 8.6], "optB88-vdW": [-0.01, 0.83, 6.4, 7.6, 8.5], "RPBE": [-0.53, 0.73, 7.5, 8.6, 9.3], "bonds_at_the_saddle": "C–H 1.62 Å", "log10_prefactor": 15.0}, {"step": "Cu(iPr-amd)* + H* → Cu* + HiPr-amd*", "note": "Its top is the highest of several saddles.", "rev-vdW-DF2": [-0.01, 0.77, 5.3, 6.7, 7.6], "r²SCAN+rVV10": [0.24, 0.88, 4.1, 5.6, 6.8], "optB88-vdW": [-0.03, 0.81, 4.8, 6.3, 7.3], "RPBE": [-0.19, 0.99, 2.9, 4.7, 6.0], "bonds_at_the_saddle": "Cu–N 1.99 Å, N–H 1.62 Å", "log10_prefactor": 13.4}, {"step": "Cu(iPr-amd)* → Cu(iPr-amd)(g)", "rev-vdW-DF2": [2.94, 2.94, -11.4, -6.1, -2.4], "r²SCAN+rVV10": [3.56, 3.56, -18.1, -11.6, -7.1], "optB88-vdW": [3.12, 3.12, -13.3, -7.7, -3.8], "RPBE": [1.17, 1.17, 7.4, 9.4, 10.8], "log10_prefactor": 19.7}], "CH3CH2OH*": [{"step": "CH3CH2OH* → CH3CH2OH(g)", "rev-vdW-DF2": [0.48, 0.48, 11.3, 12.0, 12.5], "r²SCAN+rVV10": [0.66, 0.66, 9.4, 10.5, 11.2], "optB88-vdW": [0.55, 0.55, 10.6, 11.4, 12.0], "RPBE": [-0.17, 0.0, 13.0, 13.1, 13.1], "log10_prefactor": 16.3}, {"step": "iPr-amd* + CH3CH2OH* → HiPr-amd* + CH3CH2O*", "rev-vdW-DF2": [-0.28, 0.08, 11.3, 11.2, 11.1], "r²SCAN+rVV10": [-0.31, 0.04, 11.7, 11.6, 11.5], "optB88-vdW": [-0.3, 0.07, 11.4, 11.3, 11.2], "RPBE": [-0.35, 0.57, 6.1, 6.9, 7.5], "bonds_at_the_saddle": "O–H 1.21 Å, N–H 1.29 Å", "log10_prefactor": 11.9}, {"step": "CH3CH2OH* → CH3CH2O* + H*", "rev-vdW-DF2": [-0.09, 1.12, 2.8, 4.6, 5.8], "r²SCAN+rVV10": [-0.35, 1.07, 3.4, 5.0, 6.2], "optB88-vdW": [-0.07, 1.16, 2.3, 4.2, 5.5], "RPBE": [0.19, 1.31, 0.8, 2.9, 4.4], "bonds_at_the_saddle": "O–H 1.41 Å", "log10_prefactor": 14.4}], "iPr-amd*": [{"step": "iPr-amd* + CH3CH2OH* → HiPr-amd* + CH3CH2O*", "values": "as above"}, {"step": "iPr-amd* → CH3CH(CH3)NC(CH3)NC(CH3)CH3* + H*", "values": "as above"}]}, "the_precursor_alone": {"about": "One dose and purge of the precursor on the clean face at 400 °C, in rev-vdW-DF2's simulation.", "gases_given_off_less_taken_up_per_nm2": {"CH3CH(CH3)NC(CH3)NC(CH3)CH3(g)": 18000, "[Cu(iPr-amd)]2(g)": -10000, "H2(g)": 7600, "HiPr-amd(g)": 2800, "CH3CN(g)": 0.072, "CH3CCH(g)": 0.026, "CH4(g)": 0.018}, "left_on_each_nm2": {}, "one_of_its_routes": "[Cu(iPr-amd)]2(g) → 2 Cu(s) + 2 CH3CH(CH3)NC(CH3)NC(CH3)CH3(g) + H2(g)", "steps": [{"step": "[Cu(iPr-amd)]2(g) → 2 Cu(iPr-amd)*", "values": "as above"}, {"step": "Cu(iPr-amd)* → Cu* + iPr-amd*", "times": "2", "values": "as above"}, {"step": "iPr-amd* → CH3CH(CH3)NC(CH3)NC(CH3)CH3* + H*", "times": "2", "values": "as above"}, {"step": "CH3CH(CH3)NC(CH3)NC(CH3)CH3* → CH3CH(CH3)NC(CH3)NC(CH3)CH3(g)", "times": "2", "values": "as above"}, {"step": "2 H* → H2*", "rev-vdW-DF2": [0.37, 0.91, 4.5, 6.2, 7.4], "r²SCAN+rVV10": [0.67, 1.01, 3.6, 5.4, 6.7], "optB88-vdW": [0.27, 0.94, 4.3, 6.0, 7.2], "RPBE": [0.19, 0.94, 4.3, 6.0, 7.2], "bonds_at_the_saddle": "H–H 1.00 Å", "log10_prefactor": 14.2}, {"step": "H2* → H2(g)", "rev-vdW-DF2": [0.04, 0.04, 11.2, 11.1, 11.0], "r²SCAN+rVV10": [0.05, 0.05, 11.1, 11.1, 11.0], "optB88-vdW": [0.05, 0.05, 11.1, 11.0, 11.0], "RPBE": [-0.02, 0.0, 11.9, 11.6, 11.5], "log10_prefactor": 11.4}, {"step": "Cu* → Cu(s)", "times": "2", "values": "as above"}]}, "by_thermodynamics": {"about": "Each reactant's most favourable overall reaction by itself or with the film, whatever its rate, among the calculated solids and this network's gases, by rev-vdW-DF2's free energy at 300 °C.", "[Cu(iPr-amd)]2": {"reaction": "[Cu(iPr-amd)]2(g) → 2 Cu(s) + 15/2 C(s) + 2 N2(g) + 17/2 CH4(g)", "electronic energy, and free energy at 200, 300 and 400 °C with each gas at 1 bar, in eV": {"rev-vdW-DF2": [-4.0, -11.11, -12.42, -13.7], "r²SCAN+rVV10": [-4.18, -11.29, -12.59, -13.87], "optB88-vdW": [-4.13, -11.24, -12.54, -13.82], "RPBE": [-5.37, -12.48, -13.78, -15.06]}, "agreement": "The functionals agree on the sign at 300 °C, where they differ by up to 1.36 eV, or 11% of its mean size."}, "CH3CH2OH": {"reaction": "CH3CH2OH(g) → 1/2 CO2(g) + 3/2 CH4(g)", "electronic energy, and free energy at 200, 300 and 400 °C with each gas at 1 bar, in eV": {"rev-vdW-DF2": [-0.68, -1.36, -1.48, -1.6], "r²SCAN+rVV10": [-0.68, -1.36, -1.48, -1.6], "optB88-vdW": [-0.71, -1.4, -1.52, -1.63], "RPBE": [-0.92, -1.61, -1.72, -1.84]}, "agreement": "The functionals agree on the sign at 300 °C, where they differ by up to 0.24 eV, or 15% of its mean size."}}, "decomposition_in_the_gas": {"method": "Single points in Gaussian bases in our DFT code, on PBE0-D3(BJ) structures, for the single steps that a search with the learned potential OrbMol-v2 found likeliest. Saddles have transition-state theory's rates, and bonds that break without one a ceiling, from rejoining at every collision. The rates are for 10 Pa of the vapour in 100 Pa of N2, and are forward ones alone, so less is lost where the products rejoin. Surfaces, chains and routes of several steps aren't counted, and can be far faster. Against 5 measured rates of silanes' and aluminium alkyls' eliminations at high pressure, the rates were off by a mean factor of 18.1 in ωB97M-V, 19.8 in PBE0-D3(BJ) and 86.0 in r²SCAN-D4. As free-energy barriers, in ωB97M-V, 8 differences between them of over 0.2 eV (0.68 on average) were 29% off, and 100% had the right sign. So ωB97M-V missed our pass mark (tenfold, with differences under 50% off and 85% right in sign). No transition metal's rate was checked, nor the slowing at low pressure. These rates aren't in the simulation.", "[Cu(iPr-amd)]2": {"fastest_at_400_°C": "Cu(iPr-amd) → CuH + CH3CH(CH3)NC(CH3)NC(CH3)CH3", "doubts": ["These are the rates of the route through single Cu(iPr-amd) alone, and neither the vapour's rate nor a ceiling on it: at 300 °C it's mostly oligomers, which may decompose far faster by themselves."], "log10 of the calculated channels' forward rate per second at 200, 300 and 400 °C": {"ωB97M-V": [-9.6, -4.2, -0.9], "PBE0-D3(BJ)": [-11.1, -5.0, -1.5], "r²SCAN-D4": [-12.3, -6.6, -3.1], "ωB97M(2)": [-13.4, -6.9, -2.8]}, "notes_on_the_results": {"doubts": ["The splitting of Cu2(iPr-amd)2 isn't counted as decomposition. In ωB97M-V, under 0.1% of the formula units in 10 Pa are single Cu(iPr-amd) at 100 °C, and under 0.1% at 400 °C. The total lacks their reactions with each other, and the oligomers' own channels."]}}, "CH3CH2OH": {"fastest_at_400_°C": "CH3CH2OH → C2H4 + H2O", "log10 of the calculated channels' forward rate per second at 200, 300 and 400 °C": {"ωB97M-V": [-16.4, -11.2, -7.5], "PBE0-D3(BJ)": [-16.1, -7.2], "r²SCAN-D4": [-14.7, -9.7, -6.2], "ωB97M(2)": [-16.9, -11.6, -7.8], "CCSD(T)": [-17.1, -11.8, -7.9]}}}}, "simulated_growth": {"about": "Simulated every 25 °C. Growth is the metal's atoms a nm² in the last cycle, and counts from 0.15. It's unlimited, as in chemical vapour deposition, if it's over 30 or if a dose of the precursor by itself still deposits over a quarter as much after 200 to 1,900 s of it, on the shared steps, which lack any traps or routes that this cycle's add. That deposit may then still be changing, by tenfold or more. What one reactant deposits otherwise is named at about that share, and etching is a net loss of the metal. Such rates assume an endless supply of gas. Self-limited growth needn't be saturated, since the cycle may clear the residues that stop a reactant by itself. A window is where growth is self-limited, the metal's share of the deposit is within 9 at.% of the film's, the precursor doesn't go on depositing with its residues, and no foreign solid is named. One is named only if it's favoured at the end of every dose (in unlimited growth, of the precursor's), among the elements and the incomplete set of compounds, nearly all binary, that were calculated. The face also has to hold over one atom a nm² of each of its foreign elements, even if only in whole ligands, so a solid may be favoured within a window too. Of several, the one that gains most for each of its atoms is named, though another may be more stable. All four functionals put every checked deposition from a halide, a carbonyl or RuO4 too far uphill, by about half of its enthalpy's mean size, so a lack of growth, or etching, may be false even where they agree.", "doubt": "As the precursor lands, a ligand already lets go of much of its hold on the metal, so its binding includes that, and its first barriers aren't those of the whole molecule. Whether a search finds such a form is partly chance, and can make similar precursors' binding differ by over 2 eV. The precursor's carbon has no sink in the model's main runs, so any that stays shuts the face, and limits the growth by assumption. A lack of deposition by the precursor alone, or a window's upper end, is therefore no sign that it's stable. In the other limit, if its carbon can also become graphite with no barrier, which may be too easy, the precursor alone first goes on depositing at 50 °C in rev-vdW-DF2. Only bare C atoms and chains become graphite, so any other fragments can jam the face, and delay that by over 100 K.", "rev-vdW-DF2": {"outcomes": {"50 to 300 °C": "unlimited growth", "325 to 650 °C": "unlimited growth, with solid C favoured"}, "°C": [100, 150, 200, 250, 300, 350, 400], "Cu in a cycle": [8.4, 62, 250, 1200, 4300, 12000, 21000], "Cu from the precursor alone, with no sink for its carbon": [5.0, 32, 250, 1200, 4300, 12000, 21000], "Cu from the precursor alone, if its residues can form solids, and its carbon graphite, with no barrier": [5.0, 32, 250, 1200, 4300, 12000, 21000], "still_changing_in_the_last_cycle": "75 °C", "C left in broken ligands by its first dose": [4.0, 13, 1.1, 0.5, 0.12, 0.018, 0.015]}, "r²SCAN+rVV10": {"outcomes": {"50 to 275 °C": "unlimited growth", "300 to 650 °C": "unlimited growth, with solid C favoured"}, "°C": [100, 150, 200, 250, 300, 350, 400], "Cu in a cycle": [5.3, 520, 5900, 31000, 110000, 210000, 200000], "Cu from the precursor alone, with no sink for its carbon": [5.7, 550, 5900, 31000, 110000, 210000, 200000], "Cu from the precursor alone, if its residues can form solids, and its carbon graphite, with no barrier": [5.7, 550, 5900, 31000, 110000, 210000, 200000], "C left in broken ligands by its first dose": [11, 10, 10, 10, 4.0, 2.3, 2.2]}, "optB88-vdW": {"outcomes": {"50 to 350 °C": "unlimited growth", "375 to 650 °C": "unlimited growth, with solid C favoured"}, "°C": [100, 150, 200, 250, 300, 350, 400], "Cu in a cycle": [13, 110, 440, 2200, 8400, 24000, 55000], "Cu from the precursor alone, with no sink for its carbon": [11, 61, 430, 2200, 8400, 24000, 55000], "Cu from the precursor alone, if its residues can form solids, and its carbon graphite, with no barrier": [11, 61, 430, 2200, 8400, 24000, 55000], "C left in broken ligands by its first dose": [2.7, 9.6, 1.2, 0.52, 0.43, 0.065, 0.022]}, "RPBE": {"outcomes": {"50 to 300 °C": "no growth of Cu", "325 to 625 °C": "no growth of Cu, with solid C favoured", "650 °C": "unlimited growth, with solid C favoured"}, "°C": [100, 150, 200, 250, 300, 350, 400], "Cu in a cycle": [0, 0, 0, 0, 0, 0, 0], "Cu from the precursor alone, with no sink for its carbon": [0, 0, 0, 0, 0, 0, 0], "Cu from the precursor alone, if its residues can form solids, and its carbon graphite, with no barrier": [0, 0, 0, 0, 0, 0, 0], "C left in broken ligands by its first dose": [0, 0, 0, 0, 0.013, 0.092, 0.44], "at_400_°C_where_the_cycles_give_no_growth": {"left_on_each_nm2": {"Cu(CH3CH(CH3)NC(CH3)NC(CH3)CH3)*": 0.65}, "most_limiting_step": "The face is still slowly filling with C and N, of which the doses remove less than they bring."}}, "rev-vdW-DF2, if every adsorbate crowds every other": {"50 to 325 °C": "unlimited growth", "350 to 650 °C": "unlimited growth, with solid C favoured"}}, "one_simulated_cycle": {"about": "Cycle 100 of rev-vdW-DF2's simulation at 50 °C, on each nm². Only the largest amounts are given.", "doses": [{"dose": "[Cu(iPr-amd)]2", "gases_given_off_less_taken_up": {"[Cu(iPr-amd)]2(g)": -0.61, "CH3CH(CH3)NC(CH3)NC(CH3)CH3(g)": 0.46, "CH3CH2OH(g)": 0.43, "HiPr-amd(g)": 0.18, "CH3CHO(g)": 0.041}, "left_after_its_purge": {"iPr-amd*": 0.55, "CH3CH(CH3)NC(CH3)NC(CH2)CH3*": 0.37, "Cu(CH3CH(CH3)NC(CH3)NC(CH3)CH3)*": 0.23, "CH3CH2O*": 0.12, "CH3CH(CH3)NC(CH3)NC(CH2)CH2*": 0.098}}, {"dose": "CH3CH2OH", "gases_given_off_less_taken_up": {"CH3CH2OH(g)": -0.56, "HiPr-amd(g)": 0.56, "CH3CHO(g)": 0.083, "CH3CH(CH3)NC(CH3)NC(CH3)CH3(g)": 0.032}, "left_after_its_purge": {"CH3CH2O*": 0.59, "CH3CH(CH3)NC(CH3)NC(CH2)CH3*": 0.35, "Cu(CH3CH(CH3)NC(CH3)NC(CH3)CH3)*": 0.23, "CH3CH(CH3)NC(CH3)NC(CH2)CH2*": 0.077}}], "atoms_still_piling_up_in_each_cycle": {"H": 0.0062}}, "simulated_window_up_to_400_°C": {"rev-vdW-DF2": "none", "r²SCAN+rVV10": "none", "optB88-vdW": "none", "RPBE": "none", "agreement": "No functional has one.", "rev-vdW-DF2, if every adsorbate crowds every other": "none"}}